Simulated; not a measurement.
{"formula": "Mg2CrGa3", "space_group": "Cmcm", "property": "orbital make-up of the electronic states", "method": {"name": "r²SCAN, with Löwdin's projections of the states", "program": "our DFT code", "known_error": "In our tests on 61 crystals, our DFT code and VASP agreed within 0.05 eV on a centre and 1 point on a share nine times in ten, but another choice of orbitals often changes a share by 10 to 60% of itself, and typically moves a centre by 0.1 eV, or by 0.3 for an early metal's d and 0.7 for a metal's p."}, "notes": ["Our DFT code projects the states on free atoms' orbitals, made orthogonal by Löwdin's method, and our own script averages over energy, so counts and shares are approximate.", "A shell's centre is the mean energy of the middle 80% of its filled states, over all its element's atoms, and its marks are the means around their 10% and 90% points. Its count includes its share of the bonds, so a formally empty shell has one too.", "Energies are from the Fermi level, and states are counted down to −17 eV. A shell may have gaps between its marks, so its centre is a mean and needn't be a level. Weight in a distant band can pull a mark far out, and the centre too.", "Densities of states are of both spins, and are converged to about 5%, except beside narrow peaks and in dips. Those at the Fermi level are averaged over about 0.1 eV, so beside a steep edge they take in its tail.", "The rest of the states lies in shells that aren't named, such as most elements' outer s, or in no orbital, as between the atoms. Most metals' empty p shells aren't projected on, so their neighbours' counts and shares take in part of that weight.", "The remaining notes are on the crystal's structure and ground state.", "r²SCAN can give a metal moments that are too large, or that the real one lacks, and can choose the wrong order."], "values": {"filled_shells": {"Cr 3d": {"electrons_per_atom": 5.2, "centre_eV": -2.09, "lower_mark_eV": -4.0, "upper_mark_eV": -0.8}, "Ga 4s": {"electrons_per_atom": 1.2, "centre_eV": -6.61, "lower_mark_eV": -10.0, "upper_mark_eV": -1.9}, "Ga 4p": {"electrons_per_atom": 2.7, "centre_eV": -3.57, "lower_mark_eV": -7.9, "upper_mark_eV": -0.9}}, "states_at_the_fermi_level_per_eV_per_atom": 0.26, "mean_states_per_eV_per_atom_in_ranges_from_the_fermi_level": {"−1.5 to 0 eV": 0.39, "−0.3 to 0 eV": 0.25, "0 to 0.3 eV": 0.28, "0 to 1.5 eV": 0.37}, "shares_at_the_fermi_level_percent": {"Ga 4p": 48, "Cr 3d": 30, "Ga 4s": 8, "the rest": 14}, "states_at_the_fermi_level_per_eV_per_atom_of_its_element": {"Cr 3d": 0.47, "Ga 4s": 0.039, "Ga 4p": 0.25}}, "structure": {"cell": {"a": 5.483, "b": 8.761, "c": 8.594}, "sites": [["Mg", "8f", 0, 0.3253, 0.0674], ["Cr", "4c", 0, 0.8391, 0.25], ["Ga", "4a", 0, 0, 0], ["Ga", "8g", 0.2357, 0.5863, 0.25]], "relaxed_in": "r²SCAN", "starting_structure": "a calculated one, made by putting other elements into a structure from the Materials Project or the Crystallography Open Database and relaxing it with the learned potential PET-OMat"}, "ground_state": {"method": "r²SCAN", "program": "our DFT code", "energy_above_hull_meV_per_atom": 0, "magnetic_order": "antiferromagnetic"}, "notes_on_the_results": {"notes": ["Within 1.5 eV of the Fermi level the density of states, per eV and atom and averaged over about 0.1 eV, is highest (0.75) at the lower end of that range. Within 1.5 eV of the Fermi level it is lowest (0.23) at +0.40 eV."]}, "run_times": {"this_property": ["Our DFT code, r²SCAN single point with density of states (24 atoms, 112 k-points, 768-point k-mesh for the density of states, spin-polarised): 80 s on 16 vCPUs (AMD EPYC)."]}}